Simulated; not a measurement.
{"film": "amorphous In–Ga oxide (In:Ga = 2:1)", "atoms_in_a_cell": {"In": 48, "Ga": 24, "O": 108}, "method": "Plane-wave PAW calculations in our DFT code, on periodic amorphous cells of about 72 metal atoms, which a learned potential quenched and r²SCAN relaxed. The other methods are single points there, and the nuclei are at rest. DD-PBE0 has 1/ε∞ of exact exchange, and HISS is a double range-separated hybrid. DD-RSH-CAM has Thomas and Fermi's range here, counting the d shells, which isn't fitted to ε(q) as the published method's is. In the gaps that share is 0.259 and that range 1.28 Å⁻¹, while for ε∞ DD-PBE0's share is 1.11 over r²SCAN's ε∞ of the cell. The structures are from the one k-point (¼, ¼, ¼), and the levels and masses from a 2×2×2 mesh that includes Γ. Permittivities are by perturbation theory, with the field on a shifted 2×2×2 mesh. The middle of the smooth cutoff is at 540 eV, or 510 in the hybrids and 570 in TASK, and the ageing's trials were at 330.", "film's_making": "The film is modelled by 8 cubic, periodic and stoichiometric cells of 180 atoms, with no surface and no hydrogen of their own. A learned potential cooled each from a melt, at 10 K/ps from 1,900 to 700 K, at no pressure. r²SCAN relaxed the cells to zero pressure, though a cube keeps a shear stress of about 1 GPa, and aged them: it put a vacancy (neutral, and +2) or a proton at each O, or a hydride beside each metal atom, relaxed, undid that and relaxed again, and kept any form that was over 0.04 eV lower with no O–O or metal–metal bond. A wider search can still find lower ones. A sputtered or ALD film isn't made so, and its structure may differ.", "definitions": "The gap is from the highest filled level to the lowest empty one. The former is a localised tail state, so it isn't a Tauc gap. An edge's zero is the electrostatic potential within 0.5 Å of the O nuclei, less the free atom's, as a mean. It depends on the PAW datasets, so only changes between films in one method mean anything. Those aren't band offsets, since the zero moves with O's neighbours, as a core level does. The mass is the mean of three at the conduction band's minimum, with no carriers. The ions' part is harmonic and at fixed strain, and one soft mode can raise it greatly, so a film's is its cells' median. A metal atom is bonded to each O within 2.65 Å for In, 2.4 for Ga and 2.5 for Zn. The number of atoms that a state is spread over is the inverse of the sum of their shares' squares. Bragg strength is the mean of the three largest |⟨exp(ik·r)⟩|², and crystal-like atoms are counted by Steinhardt's q₆, each for the more ordered of the cations and the anions. A cell that passed 0.35 or 25% was dropped.", "known_errors": "In one cell of InGaZnO₄, Γ alone gave gaps within 0.05 eV (1.1%) of this mesh's in r²SCAN, TASK, HSE06, PBE0, DD-RSH-CAM and G₀W₀, and finer meshes raised r²SCAN's ε∞ by 0.4%. G₀W₀'s gap there, at Γ, was 21% wider from HSE06 than from r²SCAN. Before any ageing, eight cells of InGaZnO₄ that were three times as large had mean gaps at Γ 11 ± 4% narrower in r²SCAN and 7 ± 2% in HSE06 than eight of this size (with standard errors). So the gap isn't converged in size, probably since a larger cell holds a deeper tail state. In r²SCAN those cells were 1.3 ± 0.8% denser, and their mean bonds 0.1 to 0.2% longer. For ten cells drawn at random across the films, r²SCAN in VASP (at 600 eV, with its own PAW datasets) gave gaps at Γ 1.2 to 2.7% narrower than our DFT code's, and pressures of 0.8 to 1.1 GPa, which our DFT code's stiffnesses turn into 0.8 to 1.2% more volume. With harder datasets, at 750 eV and Γ alone, one of them had −0.6 GPa.", "lab_check": "Against measured films, r²SCAN's densities of InGaZnO₄, In₂O₃ and Ga₂O₃ were 2.3% off and the peaks of six bond lengths 0.9% (root mean squares), within our bars of 5 and 2%. Ten measured gaps, of eight compositions from In:Ga:Zn 1:0:1 to Ga₂O₃, were compared with the nearest of ours. On average HSE06's were 21% too narrow, which misses our bar of 15%, r²SCAN's 56%, TASK's 25% and those of G₀W₀ on r²SCAN 6%, while HISS's were 8% too wide, DD-PBE0's 9% and DD-RSH-CAM's 34%. A measured gap is an extrapolated onset, which leaves out the tail states that set these. HSE06's changes with composition were off by 18% of the measured changes (0.14 eV), within our bar of 50%. With no bar set, for InGaZnO₄ and Ga₂O₃ the root of DD-PBE0's ε∞ was 3 to 5% under the refractive index at 620 to 980 nm, and that ε∞ with the ions' part was 1 and 10% over the static permittivity. The masses and edges weren't checked.", "cell": 4, "structure_in_r²SCAN": {"cube's_side_Å": 13.1928, "positions_Å": ["In 5.228 1.130 12.801", "In 2.686 7.740 3.562", "In 10.890 9.796 3.007", "In 10.844 8.341 6.160", "In 10.385 1.135 6.549", "In 3.061 1.649 2.228", "In 4.813 3.027 9.829", "In 4.113 7.783 7.936", "In 11.739 8.383 11.364", "In 12.040 10.126 8.518", "In 1.423 1.941 10.172", "In 5.427 10.395 5.465", "In 7.970 9.834 3.752", "In 8.080 12.331 0.725", "In 12.262 3.088 8.452", "In 1.229 6.943 0.070", "In 3.316 4.558 4.506", "In 2.462 5.009 8.504", "In 1.713 8.333 10.310", "In 6.409 8.493 10.349", "In 9.598 6.485 3.686", "In 8.364 12.953 4.427", "In 5.349 9.679 1.869", "In 10.991 4.489 5.939", "In 0.513 12.561 2.667", "In 7.362 0.501 10.362", "In 0.378 12.975 8.135", "In 0.553 9.710 0.803", "In 10.721 0.378 9.991", "In 8.447 11.037 7.502", "In 2.404 3.912 12.676", "In 5.537 11.222 11.657", "In 12.454 11.549 5.455", "In 12.277 6.129 9.090", "In 8.367 2.144 1.801", "In 11.335 12.206 0.279", "In 5.523 5.104 6.875", "In 0.612 1.850 5.236", "In 8.652 3.241 8.481", "In 3.216 11.969 0.663", "In 12.973 6.740 3.595", "In 6.421 0.693 7.008", "In 7.502 6.113 1.304", "In 4.702 7.156 0.375", "In 8.326 9.238 0.344", "In 2.526 10.523 6.935", "In 7.649 3.434 11.943", "In 9.386 6.041 11.538", "Ga 11.433 1.563 3.190", "Ga 0.323 1.704 0.484", "Ga 7.040 5.704 9.495", "Ga 2.918 2.314 7.293", "Ga 10.942 7.089 0.891", "Ga 4.132 5.919 10.982", "Ga 5.118 11.117 8.571", "Ga 5.232 3.672 1.325", "Ga 5.936 7.037 4.128", "Ga 2.751 10.890 3.817", "Ga 3.453 12.851 10.037", "Ga 12.433 4.359 12.048", "Ga 9.309 8.197 9.222", "Ga 10.727 4.215 1.209", "Ga 8.947 10.665 10.801", "Ga 0.229 11.560 10.855", "Ga 5.617 12.756 2.977", "Ga 0.851 7.548 6.889", "Ga 3.417 0.396 5.305", "Ga 0.431 4.038 2.591", "Ga 10.265 1.766 12.659", "Ga 8.607 2.967 4.737", "Ga 7.849 7.923 6.344", "Ga 5.787 2.508 4.235", "O 7.371 0.283 2.457", "O 9.549 11.096 12.762", "O 3.836 12.806 11.916", "O 9.614 0.536 0.820", "O 6.601 11.717 4.296", "O 12.170 10.956 1.844", "O 12.548 4.242 10.254", "O 1.056 11.395 4.348", "O 0.748 5.939 7.798", "O 0.492 11.012 7.259", "O 2.310 3.152 5.673", "O 4.580 9.698 7.252", "O 1.442 3.124 8.393", "O 8.046 7.158 10.250", "O 3.585 11.756 5.481", "O 5.217 3.921 5.252", "O 7.402 9.957 11.706", "O 11.339 7.685 2.649", "O 5.936 7.154 8.716", "O 4.344 3.217 2.906", "O 3.167 5.942 12.721", "O 1.886 10.891 1.912", "O 12.071 11.965 9.604", "O 4.325 11.337 2.837", "O 1.422 2.950 1.489", "O 4.219 6.395 4.029", "O 8.984 1.671 11.213", "O 5.107 7.400 11.575", "O 0.197 9.788 10.181", "O 12.223 5.125 2.119", "O 12.379 8.126 7.655", "O 11.431 0.471 11.942", "O 3.385 1.452 9.584", "O 9.809 7.875 12.750", "O 7.088 1.753 8.655", "O 3.848 8.248 1.863", "O 3.081 6.832 9.686", "O 8.935 12.278 9.854", "O 12.797 2.797 3.671", "O 8.715 12.914 6.568", "O 8.506 4.449 10.224", "O 3.619 6.037 6.936", "O 11.840 9.677 4.835", "O 6.618 2.621 0.612", "O 7.439 6.397 3.328", "O 7.716 5.430 12.593", "O 3.968 2.784 0.237", "O 10.303 1.865 8.615", "O 13.088 11.286 12.603", "O 1.073 7.785 2.094", "O 0.105 7.074 10.705", "O 4.556 10.481 0.085", "O 8.072 9.702 9.167", "O 9.645 5.807 1.663", "O 4.827 0.873 4.043", "O 3.239 9.379 4.750", "O 6.308 11.814 7.323", "O 3.088 4.208 10.619", "O 1.077 7.524 5.081", "O 7.449 9.721 6.100", "O 12.791 1.323 9.370", "O 4.146 3.667 7.991", "O 10.392 10.177 7.276", "O 6.095 2.131 11.173", "O 9.099 8.129 4.887", "O 1.818 8.750 12.420", "O 6.026 8.940 3.848", "O 1.485 12.748 10.169", "O 11.086 5.481 12.748", "O 5.556 12.538 9.891", "O 6.791 12.862 12.369", "O 2.129 0.815 3.954", "O 11.097 4.780 7.974", "O 7.148 1.599 5.280", "O 10.323 2.811 2.380", "O 9.300 3.263 0.127", "O 1.532 5.223 3.479", "O 1.734 0.331 1.104", "O 5.509 5.418 1.259", "O 7.224 4.734 7.933", "O 11.901 2.914 13.164", "O 9.228 7.536 7.502", "O 12.430 8.088 0.116", "O 1.696 0.774 6.772", "O 7.200 10.695 1.613", "O 11.851 12.928 6.887", "O 6.388 6.904 5.936", "O 4.609 0.289 1.422", "O 1.178 2.264 12.126", "O 2.073 8.620 7.892", "O 5.652 4.888 10.459", "O 10.423 9.589 10.240", "O 12.118 2.667 6.348", "O 6.634 8.038 0.863", "O 11.452 6.434 5.139", "O 12.322 0.666 1.536", "O 7.346 3.170 3.324", "O 9.272 2.998 6.494", "O 0.674 5.020 12.954", "O 9.547 4.566 4.489", "O 4.977 9.937 10.020", "O 9.484 11.293 3.772", "O 9.150 8.916 2.228", "O 12.385 0.204 4.185", "O 3.353 11.726 8.545", "O 9.810 1.367 4.391", "O 4.344 1.179 6.713", "O 10.628 7.015 10.056"], "greatest_shear_stress_from_being_held_cubic_GPa": 1.5}, "network_in_r²SCAN": {"percent_of_atoms_by_their_number_of_bonds": {"In": {"5": 35, "6": 56, "7": 8}, "Ga": {"4": 29, "5": 67, "6": 4}, "O": {"3": 40, "4": 60}}, "bonds'_quartiles_Å": {"In–O": [2.111, 2.169, 2.24], "Ga–O": [1.868, 1.912, 1.98]}, "percent_of_linked_polyhedra_that_share": {"a corner": 67, "an edge": 32, "a face": 1}, "radius_of_a_cell's_widest_void_to_the_nuclei_Å": 2.5, "Bragg_strength": 0.22, "percent_of_crystal-like_atoms": 7, "mean_Bader_charges_e": {"In": 1.95, "Ga": 1.95, "O": -1.3}}, "edge_states_in_HSE06": {"highest_filled": {"atoms_that_it_is_spread_over": 13, "percent_on": {"In": 5, "Ga": 1, "O": 94}}, "lowest_empty": {"atoms_that_it_is_spread_over": 157, "percent_on": {"In": 36, "Ga": 11, "O": 53}}}, "values": {"gap, in eV": {"r²SCAN": 1.5, "TASK": 2.49, "HSE06": 2.51, "HISS": 3.47, "DD-PBE0": 3.29, "DD-RSH-CAM": 4.01, "G₀W₀ on r²SCAN": 2.8}, "valence edge against a reference at the O atoms, in eV": {"r²SCAN": -10.47, "TASK": -11.03, "HSE06": -11.22, "HISS": -12.26, "DD-PBE0": -11.69, "DD-RSH-CAM": -12.42}, "conduction edge against a reference at the O atoms, in eV": {"r²SCAN": -8.97, "TASK": -8.54, "HSE06": -8.7, "HISS": -8.79, "DD-PBE0": -8.4, "DD-RSH-CAM": -8.42}, "electron's effective mass, in m₀": {"r²SCAN": 0.219, "TASK": 0.268, "HSE06": 0.238}, "optical permittivity ε∞": {"r²SCAN": 4.2, "DD-PBE0": 3.85}, "ions' part of the static permittivity": {"r²SCAN": 10.3}, "density, in g/cm³": {"r²SCAN": 6.45}, "mean In–O bond, in Å": {"r²SCAN": 2.192}, "mean Ga–O bond, in Å": {"r²SCAN": 1.933}, "mean number of bonds of In": {"r²SCAN": 5.73}, "mean number of bonds of Ga": {"r²SCAN": 4.75}, "mean number of bonds of O": {"r²SCAN": 3.6}}, "ageing_in_r²SCAN": {"trials": 402, "of_which_lowered_the_cell": 1, "lower_forms_taken": 1, "each_cell's_fall_in_energy_eV": [0.06], "like_trials_afterwards_at_random_sites": 24, "falls_of_over_0.04_eV_in_those": []}, "note_on_the_runs": "A run of the ageing, or of its test, holds dozens to hundreds of relaxations, of which only the longest gives the steps and atoms below. A figure in a warning there is one run's.", "run_times": ["anneals by molecular dynamics, and relaxations with a learned potential, and not DFT, 7 runs (180 atoms): 178 to 1,066 s each on one shared H100.", "r²SCAN relaxation of the atoms and the volume, in our DFT code (180 atoms): 55 s on 16 vCPUs (AMD EPYC).", "r²SCAN relaxations that age the cell, in our DFT code, 2 runs (179 to 181 atoms): 172 to 1,214 s each on one H200.", "r²SCAN relaxation of the atoms and the volume, in our DFT code (180 atoms): 8 s on one H200.", "permittivities by perturbation theory, in r²SCAN and then DD-PBE0, in our DFT code (180 atoms): 203 s on one H200.", "single points in r²SCAN, TASK, HSE06, HISS, DD-PBE0, DD-RSH-CAM, with the search for lower states, in our DFT code (180 atoms): 202 s on one H200.", "G₀W₀ on r²SCAN, in our DFT code (180 atoms): 40 s on one H200.", "effective masses by perturbation theory, in r²SCAN, TASK and HSE06, in our DFT code (180 atoms): 29 s on one H200.", "r²SCAN relaxations that test the cell's ageing, in our DFT code (179 atoms): 104 s on one H200."]}